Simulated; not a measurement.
{"material": "Hf₅Sn₃ on GaN(000-1)", "family": "contacts to nitride semiconductors", "design": {"semiconductor": "GaN", "face": "(000-1)", "contact": "Hf5Sn3"}, "name": "Hf₅Sn₃ on GaN(000-1)", "semiconductor": "GaN", "semiconductor_face": "(000-1)", "contact": "Hf5Sn3", "contact_structure": "relaxed from COD 1523285", "contact_space_group": "P6_3/mcm", "spin": "none, so any magnetic order is left out", "terminating_element": null, "segregated_element": null, "method": "Periodic cells of alternating semiconductor and contact, each with two interfaces and its own orientation of the contact, which takes the strain. The learned potential PET-MAD chose each cell's endings and arrangement. Our DFT code then relaxed all but the semiconductor's middle in r²SCAN (PAW, 480 eV). A barrier joins r²SCAN's Fermi level to the bulk's HSE06 band edges through the electrostatic potential in that middle, with spin–orbit coupling in the valence edge. It is the named face's, and the interface energy is the mean of that face's and the opposite one's. The interface energy is against the bulk semiconductor and the strained contact, whose strain energy is the learned potential's, at the chemical potentials given, which are in the middle of any range that is left free, and against the pure element for any added atoms. That with no reservoir has each cell at the potentials that favour it least, of those that the two crystals allow. A relaxation has settled once its forces are under 0.12 eV/Å and the next step promises under 0.03 eV, or once they are under 0.35 eV/Å and two steps have gained under 0.03 eV.", "check_against_measurements": {"summary": "This method failed its comparison with measurements on such contacts. Against published electron barriers of 13 contacts on GaN and AlN, it was 1.16 eV off (root mean square), though studies of n-type and p-type layers differ by more than that among themselves. Within one study, the difference between two contacts was 1.00 eV off, which is worse than the 0.42 eV of predicting none. AlGaN₂, BN, most compounds and interface energies are unchecked. That comparison came before the search was made to favour stoichiometric faces, and a rerun of most of its cases was still worse than predicting none. The calculated gaps of GaN and AlN are 3.15 and 5.61 eV, against a measured 3.43 (Liu et al., MRS Proceedings) and 6.02 (Physical Review B 82, 075208, 2010). So these values are this method's, and aren't known to be a real contact's.", "properties": {}}, "notes": ["on this polar face the barrier is rough, as the potential's slope in the semiconductor's middle is followed in a straight line to the face", "every interface is clean and at 0 K; the search lets the outer 3 to 4 Å of each crystal mix, which for a reactive metal can take up most or all of the contact, as that may be only 11 Å thick", "the search is short and can miss the lowest arrangement, and the barriers have no image lowering or band bending", "the k-mesh is shifted to leave out the zone's centre, so states at a band's very edge aren't sampled; a negative barrier means that the Fermi level lies in the band, and its size is rough", "VASP supplied the band edges' small steps from the k-mesh to the true extrema, and the spin–orbit shift", "in choosing the cells, any more or less N than a stoichiometric face has was priced at whichever end of the semiconductor's range of chemical potentials favours it least", "the search could add or remove outer atoms, so the element that meets the contact needn't be the one that usually ends this face"], "caution": "Some of these results are doubtful; see the notes after them.", "electron_barrier_eV": 1.26, "hole_barrier_eV": 1.89, "hse06_band_gap_eV": 3.15, "interface_energy_J_per_m2": -0.42, "interface_energy_with_no_reservoir_J_per_m2": 0.38, "values_are": "means over the cells", "cells_without_a_result": 0, "barrier_standard_error_eV": 0.27, "barrier_standard_error_is": "from the 0.27 eV by which such a contact's cells usually scatter", "chemical_potentials_against_the_elements_eV": {"Ga": -0.65, "N": -0.65, "Hf": -0.38, "Sn": -0.64}, "cells": [{"contact_face": "(0001)", "contact_strains_percent": [0.4, 0.4], "area_angstrom2": 61.6, "formula": "Ga56Hf24N64Sn13", "electron_barrier_eV": 1.26, "hole_barrier_eV": 1.89, "interface_energy_J_per_m2": -0.42, "rough_electron_barrier_at_the_opposite_face_eV": 0.15, "k_mesh": [4, 4, 1], "largest_force_eV_per_angstrom": 0.034, "relaxation_settled": true, "thickest_mixed_layer_angstrom": 1.7, "contact_atoms": 37, "contact_atoms_over_3.6_angstrom_from_the_semiconductors": 15, "structure_from_the_learned_potential": {"lattice_angstrom": [[6.377, 5.523, 0.0], [-7.971, 2.761, 0.0], [0.565, -2.071, 34.841]], "species": ["Hf", "Hf", "Hf", "Sn", "Sn", "Sn", "Hf", "Sn", "Hf", "Hf", "Hf", "Hf", "Hf", "N", "N", "N", "N", "N", "N", "N", "Ga", "Ga", "Ga", "Ga", "Ga", "Ga", "Ga", "N", "N", "N", "N", "N", "N", "N", "Ga", "Ga", "Ga", "Ga", "Ga", "Ga", "Ga", "N", "N", "N", "N", "N", "N", "N", "Ga", "Ga", "Ga", "Ga", "Ga", "Ga", "Ga", "N", "N", "N", "N", "N", "N", "N", "Ga", "Ga", "Ga", "Ga", "Ga", "Ga", "Ga", "N", "N", "N", "N", "N", "N", "N", "Ga", "Ga", "Ga", "Ga", "Ga", "Ga", "Ga", "N", "N", "N", "N", "N", "N", "N", "Ga", "Ga", "Ga", "Ga", "Ga", "Ga", "Ga", "N", "N", "N", "N", "N", "N", "N", "Ga", "Ga", "Ga", "Ga", "Ga", "Ga", "Ga", "N", "N", "N", "N", "N", "N", "N", "Ga", "Ga", "Ga", "Ga", "Ga", "Ga", "Ga", "N", "N", "N", "N", "N", "N", "N", "Sn", "Sn", "Sn", "Hf", "Hf", "Hf", "Hf", "Hf", "N", "Sn", "Sn", "Sn", "Hf", "Hf", "Hf", "Hf", "Hf", "Sn", "Sn", "Sn", "Hf", "Hf", "Hf", "Hf", "Hf"], "cartesian_positions_angstrom": [[-2.461, 1.124, -13.859], [2.854, 3.476, -13.76], [-1.89, 6.879, -13.665], [1.14, 5.928, -13.604], [-3.041, 4.15, -13.507], [0.418, 1.443, -13.492], [-4.814, 2.766, -11.413], [1.686, 2.821, -11.169], [-1.626, 2.708, -11.114], [3.162, 5.494, -11.039], [-0.058, 5.518, -10.967], [-3.238, 5.56, -10.863], [-1.609, 8.253, -10.815], [-3.243, 3.593, -10.188], [1.557, 6.497, -10.182], [-0.054, 3.647, -10.093], [-6.284, 3.654, -10.116], [-1.646, 0.945, -10.042], [-1.597, 6.4, -9.917], [3.236, 3.764, -9.886], [-6.35, 3.683, -8.125], [1.595, 6.454, -8.137], [0.0, 3.665, -8.099], [-3.201, 3.657, -8.135], [-1.606, 0.926, -8.051], [3.189, 3.694, -7.981], [-1.591, 6.425, -7.967], [0.008, 0.011, -7.484], [0.031, 5.507, -7.48], [-1.604, 2.771, -7.49], [-4.78, 2.751, -7.5], [1.582, 2.745, -7.475], [-3.19, 5.484, -7.447], [3.175, 5.552, -7.45], [-4.782, 2.757, -5.513], [-3.19, 5.506, -5.476], [-1.597, 2.768, -5.505], [0.016, 5.516, -5.497], [0.005, 0.008, -5.496], [1.586, 2.752, -5.497], [3.184, 5.534, -5.482], [-6.371, 3.676, -4.886], [3.184, 3.681, -4.891], [-3.192, 3.669, -4.88], [-1.589, 6.442, -4.898], [-1.59, 0.924, -4.888], [-0.003, 3.679, -4.886], [1.591, 6.448, -4.879], [-6.377, 3.682, -2.917], [3.188, 3.682, -2.917], [-3.188, 3.682, -2.917], [-1.594, 6.443, -2.917], [-1.594, 0.92, -2.917], [0.0, 3.682, -2.917], [1.594, 6.443, -2.917], [-4.783, 2.761, -2.277], [-3.188, 5.522, -2.277], [-1.594, 2.761, -2.277], [0.0, 5.522, -2.277], [0.0, 0.0, -2.277], [1.594, 2.761, -2.277], [3.188, 5.522, -2.277], [-4.783, 2.761, -0.32], [-3.188, 5.522, -0.32], [-1.594, 2.761, -0.32], [0.0, 5.522, -0.32], [0.0, 0.0, -0.32], [1.594, 2.761, -0.32], [3.188, 5.522, -0.32], [-6.377, 3.682, 0.32], [3.188, 3.682, 0.32], [-3.188, 3.682, 0.32], [-1.594, 6.443, 0.32], [-1.594, 0.92, 0.32], [0.0, 3.682, 0.32], [1.594, 6.443, 0.32], [-6.377, 3.682, 2.277], [3.188, 3.682, 2.277], [-3.188, 3.682, 2.277], [-1.594, 6.443, 2.277], [-1.594, 0.92, 2.277], [0.0, 3.682, 2.277], [1.594, 6.443, 2.277], [-4.783, 2.761, 2.917], [-3.188, 5.522, 2.917], [-1.594, 2.761, 2.917], [0.0, 5.522, 2.917], [0.0, 0.0, 2.917], [1.594, 2.761, 2.917], [3.188, 5.522, 2.917], [-4.781, 2.766, 4.861], [-3.188, 5.526, 4.86], [-1.593, 2.765, 4.868], [-0.001, 5.525, 4.861], [0.001, 0.003, 4.868], [1.596, 2.764, 4.868], [3.191, 5.524, 4.861], [-6.373, 3.681, 5.512], [3.194, 3.684, 5.512], [-3.19, 3.689, 5.512], [-1.597, 6.441, 5.512], [-1.597, 0.921, 5.512], [0.001, 3.688, 5.512], [1.594, 6.445, 5.501], [1.595, 6.447, 7.438], [-1.599, 6.445, 7.456], [-3.187, 3.69, 7.455], [3.193, 3.682, 7.456], [-1.608, 0.919, 7.458], [0.002, 3.701, 7.46], [-6.364, 3.676, 7.459], [1.598, 2.765, 8.074], [-1.597, 8.283, 8.076], [-1.597, 2.768, 8.077], [-4.758, 2.75, 8.114], [0.001, 5.554, 8.113], [3.164, 5.513, 8.113], [-3.188, 5.525, 8.15], [0.002, 0.024, 10.013], [1.579, 2.756, 10.011], [-1.578, 2.758, 10.015], [-4.729, 2.721, 10.065], [0.016, 5.596, 10.063], [3.124, 5.507, 10.062], [-3.186, 5.526, 10.096], [-6.341, 3.674, 10.565], [-0.005, 3.723, 10.563], [-1.622, 0.9, 10.568], [1.595, 6.448, 10.877], [-1.609, 6.493, 10.777], [3.158, 3.652, 10.773], [-3.141, 3.678, 10.783], [-5.992, 3.478, 12.705], [-0.005, 4.12, 12.699], [4.41, 6.228, 12.703], [3.088, 3.501, 12.868], [-2.969, 3.695, 12.888], [-1.7, 6.631, 12.879], [1.594, 6.447, 13.2], [-0.004, 1.847, 14.31], [-3.181, 5.528, 14.359], [1.596, 3.978, 15.523], [-0.535, 7.687, 15.54], [-2.631, 2.167, 15.574], [-1.423, 4.864, 15.68], [4.488, 4.629, 15.632], [-4.641, 4.343, 15.649], [0.036, 1.849, 17.09], [1.594, 6.427, 16.957], [4.158, 6.026, 18.402], [-5.66, 3.313, 18.415], [-0.001, 4.438, 18.465], [2.854, 3.425, 18.34], [-2.756, 3.485, 18.484], [-1.609, 6.861, 18.394], [1.636, 6.452, 19.904], [0.052, 1.779, 19.964]]}, "structure_relaxed_in_r2scan": {"lattice_angstrom": [[6.377, 5.523, 0.0], [-7.971, 2.761, 0.0], [0.42, -1.903, 34.83]], "species": ["Hf", "Hf", "Hf", "Sn", "Sn", "Sn", "Hf", "Sn", "Hf", "Hf", "Hf", "Hf", "Hf", "N", "N", "N", "N", "N", "N", "N", "Ga", "Ga", "Ga", "Ga", "Ga", "Ga", "Ga", "N", "N", "N", "N", "N", "N", "N", "Ga", "Ga", "Ga", "Ga", "Ga", "Ga", "Ga", "N", "N", "N", "N", "N", "N", "N", "Ga", "Ga", "Ga", "Ga", "Ga", "Ga", "Ga", "N", "N", "N", "N", "N", "N", "N", "Ga", "Ga", "Ga", "Ga", "Ga", "Ga", "Ga", "N", "N", "N", "N", "N", "N", "N", "Ga", "Ga", "Ga", "Ga", "Ga", "Ga", "Ga", "N", "N", "N", "N", "N", "N", "N", "Ga", "Ga", "Ga", "Ga", "Ga", "Ga", "Ga", "N", "N", "N", "N", "N", "N", "N", "Ga", "Ga", "Ga", "Ga", "Ga", "Ga", "Ga", "N", "N", "N", "N", "N", "N", "N", "Ga", "Ga", "Ga", "Ga", "Ga", "Ga", "Ga", "N", "N", "N", "N", "N", "N", "N", "Sn", "Sn", "Sn", "Hf", "Hf", "Hf", "Hf", "Hf", "N", "Sn", "Sn", "Sn", "Hf", "Hf", "Hf", "Hf", "Hf", "Sn", "Sn", "Sn", "Hf", "Hf", "Hf", "Hf", "Hf"], "cartesian_positions_angstrom": [[-2.374, 1.01, -13.787], [2.872, 3.318, -13.731], [-1.63, 6.706, -13.603], [1.252, 5.808, -13.529], [-2.95, 4.067, -13.537], [0.52, 1.274, -13.471], [-4.875, 2.764, -11.62], [1.707, 2.796, -11.131], [-1.688, 2.707, -11.116], [3.11, 5.554, -10.955], [-0.096, 5.556, -10.918], [-3.236, 5.528, -10.938], [-1.61, 8.23, -10.796], [-3.232, 3.632, -10.153], [1.524, 6.52, -10.129], [-0.038, 3.614, -10.133], [-6.329, 3.659, -10.112], [-1.651, 0.954, -10.003], [-1.639, 6.391, -9.866], [3.248, 3.751, -9.912], [-6.346, 3.685, -8.161], [1.588, 6.469, -8.145], [0.002, 3.66, -8.144], [-3.207, 3.668, -8.172], [-1.602, 0.933, -8.054], [3.194, 3.692, -8.016], [-1.604, 6.424, -7.962], [0.014, 0.018, -7.462], [0.028, 5.501, -7.473], [-1.603, 2.782, -7.484], [-4.781, 2.763, -7.485], [1.584, 2.751, -7.48], [-3.203, 5.485, -7.422], [3.172, 5.55, -7.447], [-4.783, 2.763, -5.522], [-3.196, 5.505, -5.48], [-1.599, 2.773, -5.518], [0.016, 5.513, -5.508], [0.007, 0.012, -5.499], [1.585, 2.756, -5.515], [3.182, 5.536, -5.494], [-6.37, 3.684, -4.875], [3.18, 3.686, -4.878], [-3.192, 3.67, -4.866], [-1.589, 6.442, -4.885], [-1.592, 0.929, -4.878], [-0.002, 3.678, -4.876], [1.59, 6.451, -4.871], [-6.377, 3.682, -2.917], [3.188, 3.682, -2.917], [-3.188, 3.682, -2.917], [-1.594, 6.443, -2.917], [-1.594, 0.92, -2.917], [0.0, 3.682, -2.917], [1.594, 6.443, -2.917], [-4.783, 2.761, -2.277], [-3.188, 5.522, -2.277], [-1.594, 2.761, -2.277], [0.0, 5.522, -2.277], [0.0, 0.0, -2.277], [1.594, 2.761, -2.277], [3.188, 5.522, -2.277], [-4.783, 2.761, -0.32], [-3.188, 5.522, -0.32], [-1.594, 2.761, -0.32], [0.0, 5.522, -0.32], [0.0, 0.0, -0.32], [1.594, 2.761, -0.32], [3.188, 5.522, -0.32], [-6.377, 3.682, 0.32], [3.188, 3.682, 0.32], [-3.188, 3.682, 0.32], [-1.594, 6.443, 0.32], [-1.594, 0.92, 0.32], [0.0, 3.682, 0.32], [1.594, 6.443, 0.32], [-6.377, 3.682, 2.277], [3.188, 3.682, 2.277], [-3.188, 3.682, 2.277], [-1.594, 6.443, 2.277], [-1.594, 0.92, 2.277], [0.0, 3.682, 2.277], [1.594, 6.443, 2.277], [-4.783, 2.761, 2.917], [-3.188, 5.522, 2.917], [-1.594, 2.761, 2.917], [0.0, 5.522, 2.917], [0.0, 0.0, 2.917], [1.594, 2.761, 2.917], [3.188, 5.522, 2.917], [-4.78, 2.764, 4.874], [-3.188, 5.522, 4.869], [-1.593, 2.761, 4.878], [-0.003, 5.523, 4.874], [-0.0, 0.0, 4.878], [1.594, 2.76, 4.878], [3.19, 5.519, 4.874], [-6.375, 3.68, 5.507], [3.193, 3.676, 5.506], [-3.186, 3.688, 5.506], [-1.6, 6.442, 5.506], [-1.596, 0.92, 5.506], [0.001, 3.684, 5.507], [1.594, 6.443, 5.49], [1.594, 6.443, 7.443], [-1.606, 6.442, 7.466], [-3.182, 3.692, 7.466], [3.196, 3.67, 7.466], [-1.603, 0.913, 7.469], [-0.001, 3.694, 7.469], [-6.365, 3.677, 7.469], [1.595, 2.764, 8.082], [-1.591, 8.281, 8.081], [-1.596, 2.76, 8.08], [-4.76, 2.756, 8.081], [-0.006, 5.545, 8.082], [3.172, 5.505, 8.077], [-3.187, 5.522, 8.153], [0.013, 0.016, 10.036], [1.572, 2.761, 10.036], [-1.582, 2.743, 10.034], [-4.736, 2.706, 10.046], [0.024, 5.593, 10.047], [3.113, 5.511, 10.038], [-3.184, 5.52, 10.145], [-6.33, 3.677, 10.576], [-0.018, 3.725, 10.573], [-1.623, 0.881, 10.564], [1.594, 6.444, 10.741], [-1.592, 6.488, 10.773], [3.152, 3.663, 10.763], [-3.149, 3.655, 10.766], [-6.013, 3.406, 12.735], [0.072, 4.136, 12.73], [4.382, 6.251, 12.713], [3.13, 3.484, 12.856], [-2.977, 3.713, 12.869], [-1.739, 6.598, 12.882], [1.611, 6.45, 13.572], [-0.006, 1.841, 14.34], [-3.174, 5.5, 14.411], [1.603, 3.943, 15.561], [-0.569, 7.694, 15.561], [-2.613, 2.165, 15.568], [-1.374, 4.848, 15.674], [4.495, 4.589, 15.682], [-4.666, 4.309, 15.646], [0.011, 1.842, 17.114], [1.591, 6.435, 16.964], [4.145, 6.029, 18.415], [-5.658, 3.326, 18.392], [-0.01, 4.44, 18.461], [2.823, 3.431, 18.438], [-2.767, 3.525, 18.468], [-1.594, 6.867, 18.442], [1.605, 6.466, 19.891], [0.053, 1.802, 19.986]]}}], "notes_on_the_results": {"notes": ["in cell 1 the two interfaces together hold much more N than the semiconductor's formula gives, as the search could add and remove atoms; a real contact with less N to draw on could have another barrier", "in its cell the two crystals have mixed, so the interface isn't abrupt: the barrier there is that of the mixed layer found, and not of the contact's own crystal and face, and the interface energy includes the heat of that reaction, as far as this thin cell and short search let it go", "the search could add or remove atoms at the chemical potentials given, as if from a reservoir, and the interface energy includes what that gained; had the two crystals been their only source, with pure elements left over, the same cells would give 0.38 J/m², or less if those elements reacted in turn"]}, "run_times": ["structure search with the learned potential PET-MAD (157 atoms): 802 s on 16 vCPUs (AMD EPYC).", "r²SCAN relaxation in our DFT code (157 atoms): 324 s on 16 vCPUs (Intel Xeon).", "r²SCAN single point in our DFT code (157 atoms): 2,771 s on 16 vCPUs (AMD EPYC)."]}